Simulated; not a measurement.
{"formula": "Ti2Co2Ga", "space_group": "P4/mbm", "property": "plasma frequency and Fermi velocity", "method": {"name": "r²SCAN", "program": "The DFT code and BoltzTraP2 26.3.1", "known_error": "In our tests on 28 metals, its plasma frequencies missed the measured ones by 13% in the median and were mostly too high, most of all in the magnets Fe and FeSn, at 1.7 and 2.6 times the measured."}, "notes": ["BoltzTraP2 interpolated the bands from 627 irreducible k-points. The sums over the Fermi surface are at 300 K, without spin–orbit coupling. The plasma frequency is Drude's, unscreened. All electrons are taken to have one mean free path λ, which isn't calculated. Correlations that make electrons heavier are left out.", "These are the figures of the magnetic order that is given, and can change much with that order.", "The remaining notes are on the crystal's structure and ground state.", "r²SCAN puts the magnetic metals Cr, Fe and Co too low in energy beside many of their compounds, so one that has been made can seem unstable, most of all where that element is among its competing phases.", "r²SCAN can give a metal moments that are too large, or that the real one lacks, and can choose the wrong order."], "values": {"plasma_frequency_eV": 3.53, "rms_fermi_velocity_1e5_m_per_s": 2.72, "resistivity_times_mean_free_path_1e-16_ohm_m2": 12.0, "lowest_plasma_frequency_eV": 3.13, "highest_plasma_frequency_eV": 4.21, "resistivity_times_mean_free_path_along_best_axis_1e-16_ohm_m2": 10.2, "resistivity_times_mean_free_path_along_worst_axis_1e-16_ohm_m2": 13.1}, "structure": {"cell": {"a": 6.755, "c": 2.965}, "sites": [["Ti", "4g", 0.1678, 0.6678, 0], ["Co", "4h", 0.3682, 0.8682, 0.5], ["Ga", "2b", 0, 0, 0.5]], "relaxed_in": "r²SCAN", "starting_structure": "a calculated one from the Alexandria database"}, "ground_state": {"method": "r²SCAN", "program": "dft", "energy_above_hull_meV_per_atom": 153, "magnetic_order": "antiferromagnetic"}, "notes_on_the_results": {"notes": ["The plasma frequency is 3.13 eV in the ab plane and 4.21 along c, with a root mean square of 3.53. On their own k-mesh, these sums have 0.87 states per eV and atom at the Fermi level.", "The resistivity times λ is 13.1 × 10⁻¹⁶ Ω m² in the ab plane and 10.2 along c, with a harmonic mean of 12.0."]}, "run_times": {"this_property": ["r²SCAN single point with band energies, 5 runs (10 atoms, 648 k-points, spin-polarised): from 29 s (bands at 108 k-points) to 45 s (bands at 320 k-points) on 16 vCPUs (Intel Xeon), summing to 3.0 min.", "BoltzTraP2, band interpolation and Boltzmann transport, 3 runs (10 atoms, 14 bands): from 6 s (108 irreducible k-points) to 8 s (627 irreducible k-points) on 4 vCPUs (AMD EPYC), summing to 20 s.", "Together these used 50 vCPU-minutes."]}}